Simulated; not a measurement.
{"formula": "ThRu2GeSi", "space_group": "I4mm", "property": "relaxed structure and formation energy", "method": {"name": "r²SCAN", "program": "our DFT code", "known_error": "On alloys and other crystals with few anions or none in our tests, it missed measured formation enthalpies by 0.05 eV per atom and volumes by 1.5% on average. Its competing phases and elements may have used any of our builds. Put on one zero, their energies agreed within 0.13 meV per atom in nine of ten, but about one magnetic run in fifty ended in another state."}, "notes": ["A learned potential took the relaxation's first steps, and DFT finished it. No distortion of lower symmetry was looked for, except any that an order of spins or orbitals brings, so the crystal may be unstable against one.", "The values with spin–orbit coupling rest on a further run, with no atom moved. All the others leave it out. In our tests on ThN and ThTe, the coupling raised the formation energy by 0.01 eV per atom in our DFT code, but by 0.06 and 0.03 in VASP.", "The hull is built from a list of measured and predicted phases of these elements, in the same method. Most of those were relaxed by a learned potential and then loosely by DFT, which in a few left the potential's cell as it was.", "In our tests the cohesive energies of 22 transition metals missed by 0.4 eV per atom on average, and a compound carries its elements' errors in proportion.", "In our tests the cohesive energies of Th to Cm missed by up to 1 eV per atom.", "The states at the Fermi level are averaged over about 0.1 eV.", "Our list of phases has no other structure of this formula, so none was compared.", "Thorium has no stable isotope, so this crystal is radioactive."], "values": {"formation_energy_eV_per_atom": -0.871, "energy_above_hull_meV_per_atom": 0, "cohesive_energy_eV_per_atom": 6.29, "band_gap_eV": 0.0, "states_at_fermi_level_per_eV_per_atom": 0.45, "unenhanced_sommerfeld_coefficient_mJ_per_K2_per_mol_of_atoms": 1.05, "density_g_per_cm3": 10.02, "volume_Å3_per_atom": 17.73, "magnetic_order": "none", "formation_energy_with_spin_orbit_eV_per_atom": -0.876, "band_gap_with_spin_orbit_eV": 0.0, "states_at_fermi_level_with_spin_orbit_per_eV_per_atom": 0.46, "dimensions_of_bonding": 3, "is_polar": true, "nearest_neighbours_Å": {"Ru–Si": 2.37, "Ru–Ge": 2.46, "Th–Ru": 3.2}, "neighbours": {"Th": "8 Ru (4 at 3.20 and 4 at 3.30 Å), 4 Ge at 3.26 Å and 4 Si at 3.28 Å [1 more Si at 3.59 Å]", "Ru": "2 Si at 2.37 Å, 2 Ge at 2.46 Å, 4 Ru at 3.00 Å and 4 Th (2 at 3.20 and 2 at 3.30 Å)", "Ge": "4 Ru at 2.46 Å, 1 Si at 2.61 Å and 4 Th at 3.26 Å [1 more Th at 3.65 Å]", "Si": "4 Ru at 2.37 Å, 1 Ge at 2.61 Å and 4 Th at 3.28 Å [1 more Th at 3.59 Å]"}, "lowest_mixture_of_other_formulas": [{"formula": "ThRu2Ge2", "space_group": "I4/mmm", "share_of_atoms": 0.5, "formation_energy_eV_per_atom": -0.741, "structure_is_from": "the Materials Project"}, {"formula": "ThRu2Si2", "space_group": "I4/mmm", "share_of_atoms": 0.5, "formation_energy_eV_per_atom": -0.992, "structure_is_from": "the Materials Project"}], "energy_above_that_mixture_meV_per_atom": -5}, "structure": {"cell": {"a": 4.245, "c": 9.839}, "sites": [["Th", "2a", 0, 0, 0], ["Ru", "4b", 0, 0.5, 0.2437], ["Ge", "2a", 0, 0, 0.3706], ["Si", "2a", 0, 0, 0.6355]], "relaxed_in": "r²SCAN", "before_relaxation": {"source": "a guess, made by putting other elements into another crystal's structure, and relaxing or resizing it with learned potentials", "space_group": "I4mm", "cell": {"a": 4.256, "c": 9.677}, "sites": [["Th", "2a", 0, 0, 0], ["Ru", "4b", 0, 0.5, 0.2405], ["Ge", "2a", 0, 0, 0.3675], ["Si", "2a", 0, 0, 0.6343]]}}, "notes_on_the_results": {"notes": ["The formation energy is relative to fcc Th, hcp Ru, diamond Ge and diamond Si.", "The relaxed crystal is itself among the listed phases, one built by analogy with a form of CeRh₂GeSi.", "No lower state came from starting with parallel or opposed spins."]}, "run_times": {"relaxation_and_ground_state": ["The learned potential PET-MAD, first guess at the structure, which DFT may not use (5 atoms): 7 s on 4 vCPUs (AMD EPYC).", "Our DFT code, r²SCAN single point, 11 runs: from 4 s (5 atoms, 400 k-points, light settings) to 17 s (5 atoms, 400 k-points, spin-polarised, light settings) on 4 vCPUs, summing to 92 s.", "Our DFT code, r²SCAN single point (10 atoms, 256 k-points, spin-polarised, light settings): 24 s on 16 vCPUs (Intel Xeon).", "Our DFT code, r²SCAN relaxation (5 atoms, 432 k-points, 6 steps): 8 s on 4 vCPUs (AMD EPYC).", "Our DFT code, r²SCAN single point with band energies (5 atoms, 512 k-points, bands at 210 k-points): 11 s on 4 vCPUs (AMD EPYC).", "Our DFT code, r²SCAN single point with density of states (5 atoms, 243 k-points, 1,944-point k-mesh for the density of states): 13 s on 4 vCPUs (AMD EPYC).", "Our DFT code, r²SCAN+SOC single point with density of states (5 atoms, 243 k-points, 1,944-point k-mesh for the density of states): 18 s on 16 vCPUs (Intel Xeon).", "Together these used 20 vCPU-minutes."]}}